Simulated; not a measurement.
{"formula": "Sr2Pd3Ga4Sn", "space_group": "P-4m2", "property": "Mössbauer parameters", "of": {"nucleus": "119Sn"}, "method": {"name": "r²SCAN", "program": "dft", "known_error": "In our tests its isomer shifts missed 27 measured ones by 0.12 mm/s on average, and its splittings were typically a quarter off, and too large for tin(II)."}, "notes": ["The parameters are for atoms at rest. Velocities are for the γ ray of 23.87 keV. The splitting has the sign of eQVzz, for the excited level's tabulated quadrupole moment Q of −132 mb (Stone, IAEA, INDC(NDS)-0833, 2021).", "The isomer shift is against CaSnO₃ or SnO₂, from the density at the nucleus by a straight line that is fitted to the measured shifts of 27 sites. How well it ranks similar crystals hasn't been tested.", "Spin–orbit coupling is left out, which can move the gradients at and beside Sn. In our tests it moved some heavy elements' by next to nothing, and Bi's in Bi₂Se₃ by over half."], "values": {"sites": {"Sn": {"isomer_shift_mm_per_s": 1.85, "quadrupole_splitting_mm_per_s": 0.87, "Vzz_1e21_V_per_m2": -10.5, "asymmetry": 0, "Vzz_axis": "along c"}}}, "structure": {"cell": {"a": 4.371, "c": 10.913}, "sites": [["Sr", "2g", 0, 0.5, 0.2582], ["Pd", "1a", 0, 0, 0], ["Pd", "2g", 0, 0.5, 0.6203], ["Ga", "1c", 0.5, 0.5, 0.5], ["Ga", "1d", 0, 0, 0.5], ["Ga", "2g", 0, 0.5, 0.8517], ["Sn", "1b", 0.5, 0.5, 0]], "relaxed_in": "r²SCAN", "starting_structure": "a calculated one from the Alexandria database"}, "ground_state": {"method": "r²SCAN", "program": "dft", "energy_above_hull_meV_per_atom": 45, "magnetic_order": "none"}, "notes_on_the_results": {"notes": ["By Löwdin's projections, Sn's valence shell holds 1.18 s and 2.64 p electrons, of which the p orbital along the axis of Vzz holds 0.94 electrons, and the two across it 0.85 each on average. These counts move charge from anions to cations, so they compare only between sites with like neighbours, and to about 0.03 electron. In our tests an imbalance of under 0.2 electron followed the gradient poorly. In a few test crystals an s electron was worth about +3.6 mm/s of shift, and a p electron −0.4."]}, "run_times": {"this_property": ["r²SCAN single point with electric field gradients, 2 runs (10 atoms): 16 s (968 k-points) and 23 s (1,960 k-points) on 16 vCPUs (AMD EPYC).", "r²SCAN single point (10 atoms, 432 k-points): 42 s on 4 vCPUs (AMD EPYC).", "Together these used 13 vCPU-minutes."]}}